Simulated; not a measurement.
{"material": "amorphous SiO₂/largely crystalline HfO₂ with an oxide layer of 50% Mg and 50% Y", "family": "dipole layers between amorphous silica and largely crystalline hafnia", "design": {"dopant": "Mg", "codopant": "Y", "share": 50}, "added_cations_1e14_per_cm2": {"Mg": 3.63, "Y": 3.63}, "method": "Learned potentials made this structure. NEP89 quenched the two films, and PET-MAD relaxed them, and then, with every mass set to 25 u, melted the middle of the stack at 5000 K, held it at 3200 K for 4.5 ps, cooled it to 1400 K in 9 ps and then to 100 K, and relaxed it. r²SCAN at 500 eV (PAW, Γ point, dipole correction) then relaxed it for up to 12 steps, towards 0.12 eV/Å. Atoms tagged 0 stayed where the potentials put them, and those tagged 2 moved as one body. The undoped stacks' and crystalline oxides' values were calculated beforehand in the DFT code, with the same PAW files. A threshold shift is the vacuum step of a blank, which is the same stack with a layer of HfO₂, less this stack's.", "check_against_measurements": "This method missed its check: for six elements, differences between mean shifts were 0.32 V off, where 0.25 was allowed and predicting no change gives 0.44. That supports a large change's direction, and not its size. The other quantities are unchecked. Measured with Y alone, in other stacks: −0.14 V for 0.1 nm of its oxide, and −0.22 V for 0.7 nm (Zheng et al., IEEE Transactions on Electron Devices, 2022).", "limits": "There is no silicon channel, gate metal or fixed charge, and the layer was put at the interface by hand. The potentials have no explicit long-range electrostatics. PET-MAD's energies favour large dipoles more than r²SCAN's do, so it probably exaggerates differences between layers. The slab's free faces can set its gap. The melt's height is fixed by an assumed volume for each oxide, which the added thickness mostly repeats.", "note": "This is one small glass. Its step scatters from glass to glass by 0.6 to 1.2 V, depending on the layer, so only the mean of many is a prediction. A state's shares are as the DFT code divides it among the atoms, and another division would give other shares.", "zero_of_the_shifts": "The blank only adds HfO₂ to HfO₂, which should shift nothing, yet its vacuum step lies 0.26 ± 0.05 V from that of the stack with no layer, for an unknown cause. So the zero of these shifts is unsure by about that much, and those from the blank were mostly more negative than the measured ones.", "threshold_shift_of_all_cells_V": {"mean": -0.422, "standard_error": 0.072, "cells": 128, "mean_from_the_stack_with_no_layer": -0.158}, "r2SCAN": {"vacuum_step_hafnia_less_silica_eV": -1.391, "slab_gap_eV": 4.413, "highest_filled_state_shares": {"O": 0.95, "Si": 0.03, "Hf": 0.0, "Y": 0.01, "Mg": 0.0}, "lowest_empty_state_shares": {"O": 0.4, "Si": 0.0, "Hf": 0.59, "Y": 0.0, "Mg": 0.0}, "threshold_shift_V": -0.235, "largest_force_left_eV_per_angstrom": 0.791, "dopants": {"Mg": {"effective_coordination_number": 3.9, "oxygen_bond_angstrom": 2.04, "share_of_its_oxygens_on_Si": 0.55, "share_of_its_oxygens_on_Hf": 0.45}, "Y": {"effective_coordination_number": 4.42, "oxygen_bond_angstrom": 2.211, "share_of_its_oxygens_on_Si": 0.74, "share_of_its_oxygens_on_Hf": 0.26}}, "Si_O_Si_bridges": 40, "oxygens_on_one_Si": 16, "O_O_bonds": 0}, "structure_from_the_learned_potentials": {"cell_angstrom": [10.5, 10.5, 29.0], "elements": "O Si O O O O O O O O O O O Si Si Si O O Si Si O O O O Si Si O Si Si O Si O Si O O O O Si O Si Si O O O Si O O O O O Si O O O O O O O Si O Si O Si O O Si Si Si Si O O O O Hf O O O Hf O O O Hf O O Hf O O Hf Hf O O Hf O O O O Hf O O O O Hf Hf O Hf O Hf Hf O Hf O O O Hf O O Hf O O Hf O O O Hf Hf O Hf O O O O Hf Hf O O Hf O O O O O Hf O O O O Y O O Mg O O Y O Y Mg O O O Y Mg Mg", "tags": "100110001110111100110010000011100110110001111101011010011110000111001100121121222111221122211111122121222221211212221121221121112212211221112221111111111111111111", "positions_angstrom": [[5.874, 0.301, 12.906], [8.002, 7.991, 6.24], [7.133, 3.147, 7.611], [7.754, 6.827, 9.855], [2.827, 5.848, 11.341], [8.863, 3.274, 5.703], [6.727, 7.056, 5.853], [1.797, 2.548, 8.69], [8.129, 1.69, 14.058], [1.755, 4.981, 14.406], [8.597, 0.042, 11.727], [3.029, 1.208, 6.776], [5.662, 2.48, 14.498], [4.406, 9.952, 12.708], [9.352, 2.323, 13.16], [3.044, 3.891, 14.501], [7.755, 9.486, 5.578], [6.931, 1.698, 5.354], [5.828, 3.985, 13.816], [9.94, 10.104, 10.966], [6.109, 5.636, 7.986], [7.339, 0.576, 7.714], [0.342, 3.37, 10.543], [2.779, 5.827, 8.592], [5.842, 5.8, 6.399], [6.678, 1.872, 8.481], [9.803, 2.257, 8.159], [6.895, 0.259, 6.156], [4.407, 9.3, 9.89], [2.571, 2.858, 13.371], [0.285, 7.99, 12.831], [10.271, 7.116, 8.371], [10.006, 3.238, 6.84], [10.038, 3.769, 13.697], [7.271, 4.438, 10.099], [5.298, 10.439, 6.158], [5.127, 6.014, 10.235], [7.22, 3.188, 11.106], [10.113, 4.796, 7.286], [2.876, 5.554, 6.992], [8.895, 7.682, 9.029], [6.91, 1.961, 10.074], [8.612, 2.87, 11.822], [6.134, 3.579, 12.248], [6.565, 1.171, 14.183], [9.908, 5.847, 15.328], [8.03, 8.326, 7.825], [3.469, 7.973, 10.009], [1.516, 6.285, 6.407], [4.877, 8.395, 12.881], [0.243, 4.551, 14.997], [4.183, 9.732, 8.324], [3.223, 10.361, 13.733], [0.881, 2.665, 6.191], [4.234, 6.1, 6.268], [9.232, 8.835, 10.108], [3.417, 3.529, 16.034], [0.578, 9.319, 11.831], [3.529, 6.363, 9.972], [3.01, 3.944, 6.798], [10.464, 6.344, 6.947], [6.355, 4.455, 5.584], [4.367, 0.51, 7.361], [0.027, 6.604, 12.046], [0.19, 0.734, 10.071], [6.553, 5.739, 9.524], [2.219, 2.569, 7.11], [7.271, 3.165, 5.998], [0.366, 2.237, 9.428], [5.963, 9.076, 10.174], [9.401, 7.14, 5.941], [5.075, 1.674, 8.264], [5.661, 9.661, 17.91], [9.111, 10.088, 23.218], [3.883, 9.977, 19.732], [2.07, 2.239, 18.09], [5.61, 8.625, 21.825], [9.105, 5.862, 19.492], [2.111, 0.848, 21.638], [2.112, 3.373, 21.826], [7.361, 0.882, 23.594], [7.374, 8.478, 18.338], [8.79, 4.517, 17.784], [2.056, 7.262, 17.987], [7.36, 7.506, 22.114], [3.859, 6.133, 23.586], [6.752, 0.057, 15.307], [3.996, 3.156, 17.932], [2.111, 10.09, 23.219], [3.862, 8.94, 23.646], [9.109, 0.842, 21.635], [5.59, 0.561, 19.509], [7.37, 9.954, 19.782], [7.432, 8.136, 16.149], [0.466, 9.082, 16.083], [7.403, 7.207, 19.971], [7.302, 3.229, 18.441], [3.861, 0.882, 23.589], [2.111, 8.623, 21.827], [5.675, 7.161, 18.038], [5.612, 6.099, 21.633], [2.061, 6.045, 19.55], [3.861, 2.258, 22.119], [9.111, 3.368, 21.83], [5.611, 4.842, 23.215], [7.358, 3.692, 23.644], [3.859, 7.509, 22.116], [0.18, 3.12, 18.098], [7.36, 8.94, 23.641], [3.819, 8.539, 18.179], [3.913, 2.015, 19.898], [0.362, 3.689, 23.644], [8.999, 1.958, 18.003], [5.612, 10.091, 23.218], [9.112, 8.619, 21.826], [0.358, 6.13, 23.594], [9.105, 0.564, 19.516], [3.856, 7.196, 19.955], [9.114, 6.092, 21.634], [2.144, 0.702, 19.495], [2.105, 6.097, 21.636], [3.861, 3.692, 23.644], [0.468, 4.759, 19.229], [0.419, 8.649, 18.054], [0.36, 7.503, 22.12], [0.349, 9.999, 19.618], [5.55, 5.809, 19.456], [3.871, 8.561, 16.153], [0.361, 8.939, 23.646], [7.36, 6.133, 23.586], [7.342, 1.97, 20.016], [2.11, 4.841, 23.218], [7.36, 2.255, 22.12], [0.313, 7.224, 19.978], [3.612, 4.747, 19.151], [0.361, 2.254, 22.118], [5.611, 3.374, 21.824], [9.016, 9.734, 17.821], [7.33, 4.697, 19.847], [0.292, 2.0, 19.952], [5.613, 0.848, 21.637], [9.111, 4.84, 23.218], [0.359, 0.88, 23.59], [2.181, 9.827, 17.967], [0.04, 1.282, 13.162], [5.75, 4.435, 17.856], [7.987, 5.968, 16.104], [6.9, 4.878, 14.574], [9.38, 8.443, 13.598], [5.686, 9.099, 15.931], [5.66, 1.924, 17.963], [0.458, 3.497, 16.177], [8.964, 9.616, 15.402], [3.888, 10.261, 11.159], [7.296, 8.904, 11.743], [2.26, 8.997, 15.158], [9.092, 7.173, 17.982], [4.342, 4.752, 13.878], [1.734, 7.86, 13.623], [1.006, 4.725, 11.99], [1.907, 1.109, 13.019], [3.399, 7.004, 12.907]]}, "structure_after_r2SCAN": {"cell_angstrom": [10.5, 10.5, 29.0], "elements": "O Si O O O O O O O O O O O Si Si Si O O Si Si O O O O Si Si O Si Si O Si O Si O O O O Si O Si Si O O O Si O O O O O Si O O O O O O O Si O Si O Si O O Si Si Si Si O O O O Hf O O O Hf O O O Hf O O Hf O O Hf Hf O O Hf O O O O Hf O O O O Hf Hf O Hf O Hf Hf O Hf O O O Hf O O Hf O O Hf O O O Hf Hf O Hf O O O O Hf Hf O O Hf O O O O O Hf O O O O Y O O Mg O O Y O Y Mg O O O Y Mg Mg", "tags": "100110001110111100110010000011100110110001111101011010011110000111001100121121222111221122211111122121222221211212221121221121112212211221112221111111111111111111", "positions_angstrom": [[5.655, 0.645, 12.74], [8.002, 7.991, 6.24], [7.133, 3.147, 7.611], [7.723, 6.864, 9.87], [2.793, 5.853, 11.339], [8.863, 3.274, 5.703], [6.727, 7.056, 5.853], [1.797, 2.548, 8.69], [8.124, 1.481, 14.068], [1.766, 4.887, 14.034], [8.448, -0.001, 11.671], [3.029, 1.208, 6.776], [5.866, 2.668, 14.454], [4.365, 10.089, 12.637], [9.28, 2.295, 13.171], [2.923, 3.653, 13.985], [7.755, 9.486, 5.578], [6.931, 1.698, 5.354], [5.727, 4.001, 13.486], [9.839, 10.145, 10.95], [6.109, 5.636, 7.986], [7.339, 0.576, 7.714], [0.159, 3.381, 10.481], [2.779, 5.827, 8.592], [5.842, 5.8, 6.399], [6.678, 1.872, 8.481], [9.803, 2.257, 8.159], [6.895, 0.259, 6.156], [4.347, 9.275, 9.873], [2.432, 2.792, 12.753], [0.11, 7.936, 12.638], [10.271, 7.116, 8.371], [10.006, 3.238, 6.84], [9.906, 3.715, 13.791], [7.271, 4.464, 10.102], [5.298, 10.439, 6.158], [5.115, 6.041, 10.244], [7.141, 3.172, 11.05], [10.113, 4.796, 7.286], [2.876, 5.554, 6.992], [8.895, 7.682, 9.029], [6.996, 1.93, 10.034], [8.433, 2.923, 11.95], [5.854, 3.421, 11.984], [6.463, 1.21, 14.061], [10.068, 6.009, 15.019], [8.03, 8.326, 7.825], [3.4, 7.974, 9.961], [1.516, 6.285, 6.407], [5.029, 8.617, 13.01], [0.32, 4.639, 14.833], [4.183, 9.732, 8.324], [3.092, 10.391, 13.608], [0.881, 2.665, 6.191], [4.234, 6.1, 6.268], [9.224, 8.87, 10.052], [3.152, 2.932, 15.387], [0.48, 9.382, 11.831], [3.505, 6.374, 10.002], [3.01, 3.944, 6.798], [10.464, 6.344, 6.947], [6.355, 4.455, 5.584], [4.367, 0.51, 7.361], [-0.099, 6.644, 11.696], [0.183, 0.761, 10.107], [6.524, 5.754, 9.526], [2.219, 2.569, 7.11], [7.271, 3.165, 5.998], [0.346, 2.244, 9.408], [5.885, 9.044, 10.192], [9.401, 7.14, 5.941], [5.075, 1.674, 8.264], [5.202, 9.181, 17.19], [8.681, 9.544, 22.526], [3.481, 9.389, 19.073], [1.643, 1.656, 17.426], [5.18, 8.081, 21.133], [8.659, 5.381, 18.82], [1.681, 0.304, 20.946], [1.682, 2.829, 21.135], [6.931, 0.338, 22.902], [6.911, 8.04, 17.66], [8.361, 4.15, 17.048], [1.626, 6.797, 17.32], [6.93, 6.962, 21.423], [3.429, 5.589, 22.894], [6.424, -0.033, 15.058], [3.573, 2.632, 17.322], [1.681, 9.546, 22.528], [3.432, 8.396, 22.954], [8.679, 0.298, 20.943], [5.161, 0.048, 18.821], [6.916, 9.46, 19.126], [7.093, 7.893, 15.507], [0.034, 8.997, 15.58], [6.949, 6.692, 19.27], [6.893, 2.784, 17.7], [3.431, 0.338, 22.898], [1.681, 8.079, 21.136], [5.255, 6.662, 17.36], [5.182, 5.555, 20.941], [1.604, 5.531, 18.871], [3.431, 1.714, 21.427], [8.681, 2.824, 21.138], [5.181, 4.298, 22.523], [6.928, 3.148, 22.953], [3.429, 6.965, 21.425], [-0.16, 2.651, 17.585], [6.93, 8.396, 22.95], [3.478, 7.953, 17.477], [3.484, 1.46, 19.224], [-0.068, 3.145, 22.953], [8.66, 1.528, 17.278], [5.182, 9.547, 22.526], [8.682, 8.075, 21.135], [-0.072, 5.586, 22.903], [8.678, 0.112, 18.829], [3.425, 6.663, 19.251], [8.684, 5.548, 20.942], [1.789, 0.11, 18.779], [1.675, 5.553, 20.944], [3.431, 3.148, 22.952], [-0.037, 4.223, 18.805], [-0.019, 8.136, 17.349], [-0.07, 6.959, 21.428], [0.01, 9.49, 18.843], [5.127, 5.304, 18.779], [3.557, 7.874, 15.351], [-0.069, 8.395, 22.954], [6.93, 5.589, 22.894], [6.97, 1.477, 19.28], [1.68, 4.297, 22.526], [6.93, 1.711, 21.428], [-0.112, 6.722, 19.306], [3.115, 4.221, 18.496], [-0.069, 1.71, 21.427], [5.181, 2.83, 21.132], [8.551, 9.314, 17.234], [6.929, 4.172, 19.158], [-0.13, 1.456, 19.306], [5.183, 0.304, 20.946], [8.681, 4.296, 22.526], [-0.071, 0.336, 22.898], [1.994, 9.373, 17.102], [-0.023, 1.28, 13.03], [5.265, 3.927, 17.258], [8.006, 5.881, 15.382], [6.798, 5.096, 13.83], [9.071, 8.26, 13.249], [5.342, 8.796, 15.108], [5.24, 1.432, 17.315], [0.657, 3.815, 16.149], [8.596, 9.62, 14.96], [3.783, 10.262, 11.097], [7.298, 8.698, 11.648], [1.964, 9.086, 14.976], [8.706, 6.802, 17.369], [4.223, 4.63, 13.681], [1.468, 7.793, 13.518], [0.958, 4.809, 11.758], [1.794, 0.944, 12.518], [3.268, 6.988, 13.533]]}, "run_times": ["melt and quench of 2 cells with the learned potential PET-MAD, 64 runs (162 atoms): 3,751 to 5,517 s each on 4 vCPUs (AMD EPYC).", "r²SCAN relaxation, 128 runs (162 atoms): 134 to 1,151 s each on 16 vCPUs (AMD EPYC, Intel Xeon).", "HSE06 single point, 4 runs (162 atoms): 426 to 586 s each on 16 vCPUs (AMD EPYC)."]}